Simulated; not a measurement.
{"formula": "BaLaAgTe2Se", "space_group": "Cmcm", "property": "Seebeck coefficient against doping and temperature", "of": {"carriers": "holes"}, "method": {"name": "Boltzmann equation at a constant relaxation time, on HSE06's bands with spin–orbit coupling, as our own script fitted them to its levels and r²SCAN's", "program": "The DFT code and BoltzTraP2 26.3.1", "known_error": "In our only tests with gaps over 1 eV in r²SCAN, on three oxides and TiCoSb, whose gaps reach 2.2 eV, it fell short of all 14 measured coefficients, typically by a third. Our checks add no k-points between the lines that a note describes, so a value can occasionally be off by several times what they show, above all where many bands cross near an edge, as in a supercell."}, "notes": ["Each mass is that of one parabolic band with as many holes and the same conductivity or Seebeck coefficient.", "The values without an axis are for grains of all orientations side by side.", "While one sign of carrier conducts, the coefficient depends on how the relaxation time changes with energy, and not on its length. The second set of values has scattering in proportion to the density of states, which in doped crystals missed measurements by more, nearly always falling short, and sometimes had the wrong sign.", "The highest power factor is sought among the dopings of 10¹⁷ to 10²¹ per cm³ that give the coefficient the carriers' own sign, and leave the Fermi level within 0.5 eV of the gap.", "Doping only moves the Fermi level in the static crystal's bands, which is crude at 10²¹ per cm³. Phonon drag and polarons are left out, and whether the crystal can be so doped or so heated isn't calculated.", "The remaining notes are on the crystal's structure and ground state.", "r²SCAN+rVV10 puts Cu's and Ag's filled d levels too high, so such a compound's gap is typically 0.6 to 1.1 eV too narrow, and can close.", "With spin–orbit coupling a gap in r²SCAN+rVV10 is usually too narrow, so it needn't be nearer the real one than the gap without."], "structure": {"cell": {"a": 4.563, "b": 14.907, "c": 11.25}, "sites": [["Ag", "4c", 0, 0.4738, 0.25], ["Ba", "4c", 0, 0.7347, 0.25], ["La", "4a", 0, 0, 0], ["Te", "8f", 0, 0.3538, 0.0596], ["Se", "4c", 0, 0.0745, 0.25]], "relaxed_in": "r²SCAN+rVV10", "starting_structure": "a calculated one from the Open Quantum Materials Database"}, "values": {"net_doping_per_cm3": [1e+18, 1e+19, 1e+20, 1e+21], "seebeck_coefficient_microvolt_per_K": {"300 K": [458, 269, 120, 29], "600 K": [572, 376, 193, 60], "900 K": [632, 434, 243, 89]}, "seebeck_coefficient_with_scattering_by_density_of_states_microvolt_per_K": {"300 K": [369, 184, 65, 2], "600 K": [490, 296, 129, 9], "900 K": [556, 359, 175, 24]}, "seebeck_coefficient_by_axis_microvolt_per_K": {"a": {"300 K": [448, 261, 122, 27], "600 K": [573, 377, 197, 54], "900 K": [632, 435, 244, 82]}, "b": {"300 K": [471, 281, 124, 29], "600 K": [579, 382, 196, 59], "900 K": [635, 437, 245, 86]}, "c": {"300 K": [454, 263, 93, 42], "600 K": [542, 345, 159, 98], "900 K": [612, 416, 229, 147]}}, "conductivity_over_relaxation_time_1e18_per_ohm_m_s": {"300 K": [0.05, 0.49, 4.4, 31], "600 K": [0.043, 0.43, 4.0, 29], "900 K": [0.038, 0.38, 3.6, 27]}, "conductivity_over_relaxation_time_by_axis_1e18_per_ohm_m_s": {"a": {"300 K": [0.075, 0.72, 6.2, 47], "600 K": [0.063, 0.62, 5.9, 44], "900 K": [0.056, 0.55, 5.3, 40]}, "b": {"300 K": [0.057, 0.56, 5.5, 40], "600 K": [0.053, 0.53, 5.1, 38], "900 K": [0.048, 0.47, 4.6, 35]}, "c": {"300 K": [0.018, 0.18, 1.5, 5.3], "600 K": [0.013, 0.13, 1.1, 5.9], "900 K": [0.01, 0.1, 0.93, 6.6]}}, "undoped_seebeck_coefficient_microvolt_per_K": {"900 K": -88}, "undoped_seebeck_coefficient_with_scattering_by_density_of_states_microvolt_per_K": {"900 K": -405}, "undoped_seebeck_coefficient_by_axis_microvolt_per_K": {"a": {"900 K": -127}, "b": {"900 K": 123}, "c": {"900 K": -438}}, "undoped_conductivity_over_relaxation_time_1e18_per_ohm_m_s": {"900 K": 0.00065}, "undoped_conductivity_over_relaxation_time_by_axis_1e18_per_ohm_m_s": {"a": {"900 K": 0.001}, "b": {"900 K": 0.00067}, "c": {"900 K": 0.00029}}, "undoped_carriers_of_each_sign_per_cm3": {"900 K": 7600000000000000.0}, "fermi_level_below_the_valence_band_top_eV": {"300 K": [-0.07, 0.0, 0.09, 0.34], "600 K": [-0.2, -0.08, 0.06, 0.32], "900 K": [-0.37, -0.19, 0.01, 0.29]}, "conductivity_mass_in_electron_masses": {"300 K": [0.56, 0.58, 0.64, 0.92], "600 K": [0.66, 0.66, 0.7, 0.96], "900 K": [0.74, 0.75, 0.78, 1.0]}, "seebeck_mass_in_electron_masses": {"300 K": [0.76, 0.79, 0.97, 0.96], "600 K": [0.92, 0.93, 0.97, 1.0], "900 K": [0.97, 0.98, 0.99, 1.0]}, "highest_power_factor_over_relaxation_time_1e10_W_per_m_K2_s": {"300 K": 6.3, "600 K": 16, "900 K": 26}, "doping_at_that_power_factor_per_cm3": {"300 K": 1e+20, "600 K": 2e+20, "900 K": 3e+20}, "seebeck_coefficient_at_that_power_factor_microvolt_per_K": {"300 K": 110, "600 K": 147, "900 K": 154}, "gap_of_these_bands_eV": 1.44}, "ground_state": {"method": "r²SCAN+rVV10", "program": "dft", "energy_above_hull_meV_per_atom": 0, "magnetic_order": "none"}, "notes_on_the_results": {"notes": ["The bands are r²SCAN's, corrected by a fit to HSE06's own levels at 36 k-points. Near the edges the fit misses a point that is left out of it by about 6 meV, on average.", "The bands have a gap of 1.44 eV, against a gap of 1.21 eV in r²SCAN with spin–orbit coupling. HSE06 places f bands only roughly, so these results would be unreliable if the narrow f bands of La lay near a band edge, which this calculation doesn't tell.", "Within 0.3 eV of their top, the valence bands have maxima at Γ (one valley), at Γ (one valley, 0.05 eV lower) and at Γ (one valley, 0.29 eV lower).", "The sums count the calculated bands' states within 1.2 eV of the band edges, with BoltzTraP2's limit on the Fermi function's argument (fd._FD_XMAX) set to 60. For the second set, our script finds the mean squared velocity at each energy in bins of 0.005 meV, on up to eight randomly shifted k-meshes.", "BoltzTraP2 interpolated the bands from 320 k-points that symmetry leaves distinct, and misses further points near the edges by about 1 meV. The crystal's lattice planes lie up to 11.3 Å apart, so each k-point near a band edge was put on a line of 12 across the zone, at right angles to those planes. As a check, the sums were repeated with lines of half as many, and with a Fourier series that is smoother from one line to the next, each time with other random shifts. That changes the given tables of Seebeck coefficients and conductivities by 3% or less, with a coefficient's size taken as at least 86 μV/K and at most 500.", "The undoped values hang on the gap, and the coefficient above all on the assumption that electrons and holes have the same relaxation time. At 900 K they hold only for a perfect crystal, since a real one's defects can outnumber so few carriers. At 300 and 600 K so few carriers cross the gap that they aren't given."]}, "run_times": {"this_property": ["r²SCAN single point, 2 runs (12 atoms): 11 s (24 k-points) and 21 s (120 k-points) on 4 vCPUs (AMD EPYC).", "r²SCAN single point with band energies (12 atoms, 24 k-points, bands at 49 k-points): 7 s on 16 vCPUs (AMD EPYC).", "r²SCAN single point with band energies (12 atoms, 24 k-points, bands at 15 k-points): 15 s on 4 vCPUs (AMD EPYC).", "r²SCAN+SOC single point with band energies, 6 runs (12 atoms, 24 k-points): from 17 s (bands at 6 k-points) to 2.3 min (bands at 48 k-points) on 16 vCPUs (Intel Xeon), summing to 5.7 min.", "Gaussian-process model of a hybrid's correction to the bands, 3 runs: 1 to 2 s each on 4 vCPUs (AMD EPYC), summing to 5 s.", "HSE06+SOC single point with band energies, 3 runs (12 atoms, 12 k-points, light settings): from 71 s (bands at 9 k-points) to 2.3 min (bands at 12 k-points) on 32 vCPUs, summing to 5.6 min.", "r²SCAN+SOC single point with band energies, 3 runs (12 atoms, 24 k-points, bands at 60 k-points): 53 to 82 s each on 16 vCPUs (Intel Xeon), summing to 3.2 min.", "BoltzTraP2, band interpolation and Boltzmann transport, 3 runs (12 atoms, 9 bands): from 18 s to 25 s (both of those: 320 irreducible k-points) on 4 vCPUs (AMD EPYC), summing to 63 s.", "BoltzTraP2, band interpolation and search for valleys (12 atoms, 9 bands, 146 irreducible k-points): 6 s on 4 vCPUs (AMD EPYC).", "Together these used 5.6 vCPU-hours."]}}